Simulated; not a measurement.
{"material": "AgMg(110) on TiSi(210) (FeB structure)", "family": "metal films on silicides and a germanide", "design": {"metal": "AgMg(110)", "substrate": "TiSi(210)"}, "interface": "AgMg(110) on TiSi(210) (FeB structure)", "metal_structure": "caesium chloride", "model": "A clean film on a clean face, at 0 K. It is strained to a common cell with at least six of its atoms to a layer, and never to a smaller one or a multiple of that, even where the two lattices match, so it usually meets the face at many different sites. The work of adhesion is the work to part them, or twice the metal's surface energy if that is less. The contact angle follows from it by the Young–Dupré equation.", "method": "r²SCAN+rVV10 with PAW at 450 eV, in the DFT code. The learned potential PET-MAD searched for the face's reconstruction and the film's placing, and DFT relaxed the lowest that it found, with the ceramic's lower half held and the film's outer layers rigid. There is no dipole correction. Each material's crystal and surface energy, and an insulator's band edges, were calculated once beforehand, and aren't among this design's timed runs.", "check_against_measurements": {"summary": "No measurement of wetting was found for these crystals, so the values are unchecked. On insulating oxides and halides, the same method's changes were 0.73 J/m² off, against 0.84 for predicting none.", "properties": {}}, "known_limit": "The work to part is the strained film's, while the metal's surface energy is the unstrained one. The contact angle, the cap on the work of adhesion and any interface energy therefore mix the two, and may be biased where the strain changes the film's area by over 5%, as it does in this cell. The size of that bias wasn't calculated.", "warnings": ["The film is perfectly ordered, and none of its elements is let gather at a face. Its contact angle is only formal."], "work_of_adhesion_J_per_m2": 1.93, "work_to_part_J_per_m2": 1.93, "work_to_part_before_sides_relax_J_per_m2": 2.12, "work_to_part_by_PET_MAD_J_per_m2": 1.76, "given_back_as_sides_relax_J_per_m2": {"film": 0.15, "ceramic": 0.04}, "contact_angle_degrees": 40, "metal_surface_energy_J_per_m2": 1.09, "ceramic_surface_energy_mean_of_both_faces_J_per_m2": 1.82, "first_layer_above_highest_ceramic_atom_angstrom": 1.95, "first_layer_to_nearest_ceramic_atom": {"Ag–Si": {"least_angstrom": 2.57, "mean_angstrom": 2.67, "film_atoms": 6, "film_atoms_near_the_least": 6, "near_means_within_angstrom": 0.35}, "Ag–Ti": {"least_angstrom": 2.91, "mean_angstrom": 2.98, "film_atoms": 6, "film_atoms_near_the_least": 6, "near_means_within_angstrom": 0.35}, "Mg–Si": {"least_angstrom": 2.73, "mean_angstrom": 2.78, "film_atoms": 6, "film_atoms_near_the_least": 6, "near_means_within_angstrom": 0.35}, "Mg–Ti": {"least_angstrom": 2.94, "mean_angstrom": 3.0, "film_atoms": 6, "film_atoms_near_the_least": 6, "near_means_within_angstrom": 0.35}}, "in_the_top_angstrom_of_a_cell_of_the_bare_face": "4 Si and 4 Ti", "area_angstrom2": 97.0, "film_principal_strains": [0.0469, 0.0102], "angle_as_laid_between_film_shortest_in_plane_bond_and_face_shortest_repeat_degrees": 55.7, "k_mesh": [3, 3, 1], "crystals": ["TiSi is indexed in Pnma, with a = 6.490 Å, b = 3.627 Å, c = 4.982 Å, as DFT relaxed it. It started from the Materials Project's entry mp-7092, which PET-MAD relaxed first.", "AgMg is indexed in Pm-3m, with a = 3.288 Å, as DFT relaxed it. It started from the Crystallography Open Database's entry 1509456, which PET-MAD relaxed first."], "structure_relaxed_by_PET_MAD": {"cell_angstrom": [[-9.734, 0.0, 0.0], [0.0, -9.964, 0.0], [0.0, 0.0, 28.285]], "elements": ["Si", "Si", "Si", "Si", "Ti", "Ti", "Ti", "Ti", "Ti", "Ti", "Ti", "Ti", "Si", "Si", "Si", "Si", "Si", "Si", "Si", "Si", "Ti", "Ti", "Ti", "Ti", "Ti", "Ti", "Ti", "Ti", "Si", "Si", "Si", "Si", "Si", "Si", "Si", "Si", "Ti", "Ti", "Ti", "Ti", "Ti", "Ti", "Ti", "Ti", "Si", "Si", "Si", "Si", "Si", "Si", "Si", "Si", "Ti", "Ti", "Ti", "Ti", "Ti", "Ti", "Ti", "Ti", "Si", "Si", "Si", "Si", "Mg", "Mg", "Mg", "Mg", "Mg", "Mg", "Ag", "Ag", "Ag", "Ag", "Ag", "Ag", "Mg", "Mg", "Mg", "Mg", "Mg", "Mg", "Ag", "Ag", "Ag", "Ag", "Ag", "Ag", "Mg", "Mg", "Mg", "Mg", "Mg", "Mg", "Ag", "Ag", "Ag", "Ag", "Ag", "Ag", "Mg", "Mg", "Mg", "Mg", "Mg", "Mg", "Ag", "Ag", "Ag", "Ag", "Ag", "Ag"], "positions_angstrom": [[-8.055, -4.233, 5.5], [-8.055, -9.215, 5.5], [-3.188, -3.242, 5.5], [-3.188, -8.224, 5.5], [-5.55, -4.381, 5.908], [-5.55, -9.362, 5.908], [-0.683, -3.094, 5.908], [-0.683, -8.076, 5.908], [-7.527, -1.845, 6.324], [-7.527, -6.827, 6.324], [-2.659, -0.648, 6.324], [-2.659, -5.629, 6.324], [-0.09, -0.666, 6.177], [-0.09, -5.647, 6.177], [-4.957, -1.827, 6.176], [-4.957, -6.809, 6.176], [-1.02, -4.307, 8.049], [-1.02, -9.289, 8.049], [-5.888, -3.167, 8.049], [-5.888, -8.148, 8.049], [-3.328, -3.128, 8.169], [-3.328, -8.11, 8.169], [-8.194, -4.345, 8.169], [-8.194, -9.326, 8.169], [-0.454, -1.851, 8.676], [-0.454, -6.833, 8.676], [-5.322, -0.64, 8.676], [-5.322, -5.622, 8.676], [-2.758, -0.722, 8.822], [-2.758, -5.704, 8.822], [-7.625, -1.769, 8.822], [-7.625, -6.751, 8.822], [-8.546, -3.244, 10.444], [-8.537, -8.228, 10.461], [-3.679, -4.228, 10.446], [-3.67, -9.21, 10.461], [-5.996, -3.119, 10.631], [-5.987, -8.1, 10.638], [-1.128, -4.359, 10.631], [-1.119, -9.343, 10.636], [-3.083, -1.838, 11.142], [-3.083, -6.817, 11.175], [-7.952, -0.66, 11.173], [-7.952, -5.638, 11.141], [-5.396, -0.676, 11.227], [-5.394, -5.663, 11.221], [-0.527, -1.812, 11.224], [-0.528, -6.799, 11.227], [-1.444, -3.172, 13.039], [-1.441, -8.146, 13.049], [-6.312, -4.306, 13.035], [-6.306, -9.299, 13.06], [-8.625, -3.174, 12.97], [-8.611, -8.133, 13.004], [-3.759, -4.307, 12.973], [-3.743, -9.316, 13.005], [-5.737, -1.896, 13.375], [-5.701, -6.874, 13.378], [-0.836, -0.607, 13.385], [-0.871, -5.586, 13.378], [-3.206, -1.756, 13.784], [-3.212, -6.672, 13.848], [-8.078, -0.808, 13.847], [-8.071, -5.726, 13.783], [-2.319, -0.338, 15.936], [-6.287, -0.196, 15.796], [-2.24, -4.03, 15.669], [-7.108, -3.483, 15.669], [-1.426, -7.327, 15.783], [-7.18, -7.176, 15.922], [-4.503, -2.356, 15.967], [0.014, -2.178, 15.769], [-4.853, -5.332, 15.766], [0.364, -5.167, 15.972], [-4.273, -8.178, 15.77], [0.606, -9.289, 15.781], [-4.476, -0.396, 18.183], [0.197, -0.501, 18.19], [-4.554, -3.848, 18.218], [0.315, -3.677, 18.219], [-4.676, -7.026, 18.188], [0.388, -7.134, 18.172], [-2.2, -2.248, 18.007], [-6.878, -2.021, 18.097], [-2.014, -5.496, 18.102], [-7.071, -5.28, 18.008], [-2.22, -8.6, 18.138], [-7.079, -8.876, 18.136], [-2.133, -0.441, 20.46], [-7.0, -0.441, 20.46], [-2.133, -3.762, 20.46], [-7.0, -3.762, 20.46], [-2.133, -7.084, 20.46], [-7.0, -7.084, 20.46], [-4.567, -2.102, 20.46], [0.301, -2.102, 20.46], [-4.567, -5.423, 20.46], [0.301, -5.423, 20.46], [-4.567, -8.744, 20.46], [0.301, -8.744, 20.46], [-4.567, -0.441, 22.785], [0.301, -0.441, 22.785], [-4.567, -3.762, 22.785], [0.301, -3.762, 22.785], [-4.567, -7.084, 22.785], [0.301, -7.084, 22.785], [-2.133, -2.102, 22.785], [-7.0, -2.102, 22.785], [-2.133, -5.423, 22.785], [-7.0, -5.423, 22.785], [-2.133, -8.744, 22.785], [-7.0, -8.744, 22.785]]}, "structure_relaxed_by_DFT": {"cell_angstrom": [[-9.734, 0.0, 0.0], [0.0, -9.964, 0.0], [0.0, 0.0, 28.285]], "elements": ["Si", "Si", "Si", "Si", "Ti", "Ti", "Ti", "Ti", "Ti", "Ti", "Ti", "Ti", "Si", "Si", "Si", "Si", "Si", "Si", "Si", "Si", "Ti", "Ti", "Ti", "Ti", "Ti", "Ti", "Ti", "Ti", "Si", "Si", "Si", "Si", "Si", "Si", "Si", "Si", "Ti", "Ti", "Ti", "Ti", "Ti", "Ti", "Ti", "Ti", "Si", "Si", "Si", "Si", "Si", "Si", "Si", "Si", "Ti", "Ti", "Ti", "Ti", "Ti", "Ti", "Ti", "Ti", "Si", "Si", "Si", "Si", "Mg", "Mg", "Mg", "Mg", "Mg", "Mg", "Ag", "Ag", "Ag", "Ag", "Ag", "Ag", "Mg", "Mg", "Mg", "Mg", "Mg", "Mg", "Ag", "Ag", "Ag", "Ag", "Ag", "Ag", "Mg", "Mg", "Mg", "Mg", "Mg", "Mg", "Ag", "Ag", "Ag", "Ag", "Ag", "Ag", "Mg", "Mg", "Mg", "Mg", "Mg", "Mg", "Ag", "Ag", "Ag", "Ag", "Ag", "Ag"], "positions_angstrom": [[-8.055, -4.233, 5.5], [-8.055, -9.215, 5.5], [-3.188, -3.242, 5.5], [-3.188, -8.224, 5.5], [-5.55, -4.381, 5.908], [-5.55, -9.362, 5.908], [-0.683, -3.094, 5.908], [-0.683, -8.076, 5.908], [-7.527, -1.845, 6.324], [-7.527, -6.827, 6.324], [-2.659, -0.648, 6.324], [-2.659, -5.629, 6.324], [-0.09, -0.666, 6.177], [-0.09, -5.647, 6.177], [-4.957, -1.827, 6.176], [-4.957, -6.809, 6.176], [-1.02, -4.307, 8.049], [-1.02, -9.289, 8.049], [-5.888, -3.167, 8.049], [-5.888, -8.148, 8.049], [-3.328, -3.128, 8.169], [-3.328, -8.11, 8.169], [-8.194, -4.345, 8.169], [-8.194, -9.326, 8.169], [-0.454, -1.851, 8.676], [-0.454, -6.833, 8.676], [-5.322, -0.64, 8.676], [-5.322, -5.622, 8.676], [-2.758, -0.722, 8.822], [-2.758, -5.704, 8.822], [-7.625, -1.769, 8.822], [-7.625, -6.751, 8.822], [-8.567, -3.235, 10.445], [-8.554, -8.22, 10.454], [-3.7, -4.24, 10.446], [-3.687, -9.219, 10.454], [-6.014, -3.124, 10.632], [-5.999, -8.097, 10.636], [-1.147, -4.353, 10.632], [-1.131, -9.344, 10.635], [-3.114, -1.843, 11.117], [-3.115, -6.822, 11.155], [-7.983, -0.654, 11.155], [-7.981, -5.633, 11.117], [-5.421, -0.677, 11.214], [-5.42, -5.664, 11.225], [-0.553, -1.814, 11.227], [-0.553, -6.8, 11.214], [-1.493, -3.151, 13.021], [-1.498, -8.132, 12.994], [-6.361, -4.329, 13.018], [-6.364, -9.311, 13.0], [-8.677, -3.186, 12.974], [-8.667, -8.146, 12.998], [-3.811, -4.294, 12.975], [-3.799, -9.3, 12.997], [-5.778, -1.909, 13.339], [-5.729, -6.888, 13.372], [-0.865, -0.592, 13.375], [-0.909, -5.573, 13.342], [-3.239, -1.724, 13.757], [-3.227, -6.648, 13.832], [-8.095, -0.834, 13.831], [-8.103, -5.759, 13.756], [-2.301, -0.364, 15.933], [-6.205, -0.125, 15.692], [-2.216, -4.018, 15.644], [-7.081, -3.492, 15.642], [-1.338, -7.387, 15.686], [-7.168, -7.146, 15.925], [-4.488, -2.355, 15.917], [0.039, -2.195, 15.737], [-4.828, -5.311, 15.741], [0.378, -5.156, 15.92], [-4.201, -8.135, 15.752], [0.665, -9.331, 15.76], [-4.473, -0.4, 18.135], [0.136, -0.491, 18.157], [-4.581, -3.835, 18.17], [0.286, -3.68, 18.17], [-4.732, -7.026, 18.156], [0.394, -7.117, 18.131], [-2.216, -2.27, 17.994], [-6.918, -1.99, 18.037], [-2.052, -5.522, 18.039], [-7.084, -5.247, 17.993], [-2.238, -8.543, 18.085], [-7.105, -8.932, 18.086], [-2.135, -0.438, 20.413], [-7.002, -0.438, 20.413], [-2.135, -3.759, 20.413], [-7.002, -3.759, 20.413], [-2.135, -7.08, 20.413], [-7.002, -7.08, 20.413], [-4.569, -2.099, 20.413], [0.299, -2.099, 20.413], [-4.569, -5.42, 20.413], [0.299, -5.42, 20.413], [-4.569, -8.741, 20.413], [0.299, -8.741, 20.413], [-4.569, -0.438, 22.738], [0.299, -0.438, 22.738], [-4.569, -3.759, 22.738], [0.299, -3.759, 22.738], [-4.569, -7.08, 22.738], [0.299, -7.08, 22.738], [-2.135, -2.099, 22.738], [-7.002, -2.099, 22.738], [-2.135, -5.42, 22.738], [-7.002, -5.42, 22.738], [-2.135, -8.741, 22.738], [-7.002, -8.741, 22.738]]}, "run_times": ["search of a film's placings with PET-MAD (112 atoms): 69 s on 16 vCPUs (AMD EPYC).", "r²SCAN+rVV10 relaxation of a slab, 5 runs (48 to 112 atoms): 51 to 322 s each on 16 vCPUs (AMD EPYC, Intel Xeon)."]}